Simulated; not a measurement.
{"formula": "RbTl(SH)2", "space_group": "I4/m", "property": "orbital make-up of the electronic states", "method": {"name": "r²SCAN, with Löwdin's projections of the states", "program": "our DFT code", "known_error": "In our tests on 61 crystals, our DFT code and VASP agreed within 0.05 eV on a centre and 1 point on a share nine times in ten, but another choice of orbitals often changes a share by 10 to 60% of itself, and typically moves a centre by 0.1 eV, or by 0.3 for an early metal's d and 0.7 for a metal's p."}, "notes": ["Our DFT code projects the states on free atoms' orbitals, made orthogonal by Löwdin's method, and our own script averages over energy, so counts and shares are approximate.", "A shell's centre is the mean energy of the middle 80% of its filled states, over all its element's atoms, and its marks are the means around their 10% and 90% points. Its count includes its share of the bonds, so a formally empty shell has one too.", "Energies are from the valence-band top, and states are counted down to −12 eV, or −17 for Rb 4p, Tl 6s, Tl 6p and S 3p. A shell may have gaps between its marks, so its centre is a mean and needn't be a level. Weight in a distant band can pull a mark far out, and the centre too.", "The shares of the highest filled and the lowest empty state are means over any states that are degenerate with them. Those within 0.3 eV can differ, since a flatter band nearby can outweigh that state.", "The rest of the states lies in shells that aren't named, such as most elements' outer s, or in no orbital, as between the atoms. Most metals' empty p shells aren't projected on, so their neighbours' counts and shares take in part of that weight.", "These states are calculated without spin–orbit coupling, which would split Rb 4p and Tl 6p.", "The remaining notes are on the crystal's structure and ground state.", "The gap in r²SCAN is typically 20 to 30% too narrow, by our tests.", "With spin–orbit coupling a gap in r²SCAN is usually too narrow, so it needn't be nearer the real one than the gap without."], "structure": {"cell": {"a": 7.714, "c": 8.996}, "sites": [["Rb", "4d", 0, 0.5, 0.25], ["Tl", "4e", 0, 0, 0.2062], ["H", "8h", 0.2474, 0.3929, 0], ["S", "8h", 0.2175, 0.746, 0]], "relaxed_in": "r²SCAN", "starting_structure": "a calculated one, made by putting other elements into a structure from the Materials Project or the Crystallography Open Database and relaxing it with the learned potential PET-OMat"}, "values": {"filled_shells": {"Rb 4p": {"electrons_per_atom": 6.0, "centre_eV": -10.3, "lower_mark_eV": -10.5, "upper_mark_eV": -10.2}, "Tl 6s": {"electrons_per_atom": 1.9, "centre_eV": -4.13, "lower_mark_eV": -5.9, "upper_mark_eV": -0.7}, "Tl 6p": {"electrons_per_atom": 0.9, "centre_eV": null, "lower_mark_eV": null, "upper_mark_eV": -0.7}, "H 1s": {"electrons_per_atom": 0.5, "centre_eV": -4.51, "lower_mark_eV": -6.3, "upper_mark_eV": -3.2}, "S 3p": {"electrons_per_atom": 4.8, "centre_eV": -1.73, "lower_mark_eV": -4.8, "upper_mark_eV": -0.4}}, "shares_within_0.3_eV_of_the_valence_band_top_percent": {"S 3p": 79, "Tl 6s": 15, "Tl 6p": 3, "the rest": 2}, "shares_within_0.3_eV_of_the_conduction_band_bottom_percent": {"Tl 6p": 71, "S 3p": 6, "H 1s": 2, "the rest": 21}, "shares_of_the_highest_filled_state_percent": {"S 3p": 78, "Tl 6s": 18, "Tl 6p": 3, "the rest": 1}, "shares_of_the_lowest_empty_state_percent": {"Tl 6p": 73, "S 3p": 3, "H 1s": 2, "the rest": 22}}, "ground_state": {"method": "r²SCAN", "program": "our DFT code", "energy_above_hull_meV_per_atom": 4, "magnetic_order": "none"}, "notes_on_the_results": {"notes": ["Part of Tl 6p lies far down, among the s bands, which pull its lower mark down to −12.2 eV, and can pull its centre too, which comes out at −3.13 eV, so neither is given as a value.", "The highest energy at which Rb 4p holds most of the states is −10.18 eV, and the next band begins 3.90 eV above that."]}, "run_times": {"this_property": ["Our DFT code, r²SCAN single point with density of states (12 atoms, 5×5×5 k-mesh, 10×10×10 k-mesh for the density of states): 14 s on 16 vCPUs (Intel Xeon)."]}}